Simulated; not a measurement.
{"formula": "CaScGa2", "space_group": "P4/mmm", "property": "optical response and colour of a metal", "method": {"name": "r²SCAN", "program": "dft", "known_error": "In our tests on 21 metals, its reflectance near 633 nm missed the measured one by 4 percentage points in the median, but by 19 to 28 in copper, TiN and AuAl₂, and in an earlier test by 38 in VN."}, "notes": ["The spectrum is that of independent particles, without local fields or spin–orbit coupling. The free electrons' damping isn't calculated, but taken as 0.1 eV. The transitions between bands are smeared by 0.1 eV, and their lifetimes, which would smooth peaks and dips, are left out.", "A reflectance is a flat surface's at normal incidence, and the colour is that of its mirror reflection in daylight. They and ε are means over polarisations. The film is free-standing and has that mean ε, and the sunlight is AM1.5G. The sphere is far smaller than the wavelength, and a value for a range is a mean over photon energy.", "The lowest plasmon is taken as the first energy at which ε₁ rises through zero with an ε₂ under 2, or under 5 if that zero is sharp. The strongest peak of energy loss can lie far higher. Over 8 eV ε₁ often grazes zero, so the plasmon can be many eV wide, and another zero could have counted. Its energy hasn't been tested against measurement."], "structure": {"cell": {"a": 3.497, "c": 6.952}, "sites": [["Ca", "1a", 0, 0, 0], ["Sc", "1b", 0, 0, 0.5], ["Ga", "2h", 0.5, 0.5, 0.283]], "relaxed_in": "r²SCAN", "starting_structure": "a calculated one from the Alexandria database"}, "values": {"unscreened_plasma_energy_of_free_electrons_eV": 4.68, "least_unscreened_plasma_energy_over_polarisations_eV": 4.24, "polarisation_of_plasmon_and_onset": "across c", "lowest_plasmon_eV": 13.29, "interband_onset_eV": null, "reflectance_percent": {"450 nm": 56, "550 nm": 58, "633 nm": 55, "650 nm": 54}, "permittivity_at_633_nm": {"ε1": 3.2, "ε2": 25}, "interband_ε2": {"0.5 eV": 22, "0.75 eV": 30, "1 eV": 21, "1.25 eV": 20, "1.5 eV": 22, "2 eV": 25, "3 eV": 13, "5 eV": 6.1}, "colour_CIELAB": {"L*": 81, "a*": -3, "b*": 1, "C*": 3}, "sunlight_absorbed_by_an_opaque_piece_percent": 42, "daylight_through_a_10_nm_film_percent": 19, "width_of_hyperbolic_range_eV": 0.0, "absorption_of_a_small_sphere_in_water_um2_per_um3": {"400 to 700 nm": 15, "700 to 1350 nm": 6.0}, "mean_interband_ε2_from_800_to_2500_nm": 24}, "ground_state": {"method": "r²SCAN", "program": "dft", "energy_above_hull_meV_per_atom": 52, "magnetic_order": "none"}, "notes_on_the_results": {"notes": ["The free electrons' plasma energy is 4.68 eV (4.9 across c and 4.2 along c). The plasmon is given for light polarised across c, where the crystal conducts best. That polarisation's ε₁ first rises through zero at 1.05 eV, but with an ε₂ of 14 that is too damped to count as a plasmon. The lowest zero that is sharp, or has little loss, is the plasmon at 13.29 eV.", "Up to 8 eV, the mean ε₂ of the transitions between bands has local peaks of 30 at 0.7 eV and 25 at 2.0 eV. For light polarised across c, the ε₂ of the transitions between bands is already over 1 at 0.3 eV, the lowest energy that is looked at, so no onset is given. A clear window, in which it stays under 1 just above the plasmon, is looked for only where the plasmon lies under 5 eV.", "At 633 nm, by axis, ε is 5.1 + 28i across c and −0.50 + 19i along c. Depending on the polarisation, it reflects 56% across c and 53% along c, a contrast of 3 points.", "The absorption of a small sphere of it in water has no strong, clear peak between 0.5 and 5 eV, but rises to 84 μm² per μm³ by 5 eV. The sphere's plasmon needs ε₁ near −3.5 and a small ε₂.", "From 1.05 eV to 2.07 eV, ε₁ is negative for one polarisation and positive for another, and that is the widest of several such stretches. But to count as hyperbolic it has to be larger in size than ε₂ in both, and no such range is 0.05 eV wide. Within that stretch it comes nearest at 1.54 eV, where ε is 8.8 + 23i across c and −8.7 + 23i along c."]}, "run_times": {"this_property": ["r²SCAN single point with independent-particle optics (4 atoms, 810 k-points, 405-point k-mesh for the optics, 60 bands, k·p interpolation between the k-points): 24 s on 4 vCPUs (AMD EPYC)."]}}